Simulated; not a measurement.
{"formula": "Ti5Ge2Si2", "space_group": "Cmce", "property": "plasma frequency and Fermi velocity", "method": {"name": "r²SCAN", "program": "The DFT code and BoltzTraP2 26.3.1", "known_error": "In our tests on 28 metals, its plasma frequencies missed the measured ones by 13% in the median and were mostly too high, most of all in the magnets Fe and FeSn, at 1.7 and 2.6 times the measured."}, "notes": ["BoltzTraP2 interpolated the bands from 323 irreducible k-points. The sums over the Fermi surface are at 300 K, without spin–orbit coupling. The plasma frequency is Drude's, unscreened. All electrons are taken to have one mean free path λ, which isn't calculated. Correlations that make electrons heavier are left out.", "These are the figures of the magnetic order that is given, and can change much with that order."], "caution": "The crystal's structure or ground state is in some doubt; see the notes after the results.", "values": {"plasma_frequency_eV": 2.48, "rms_fermi_velocity_1e5_m_per_s": 2.34, "resistivity_times_mean_free_path_1e-16_ohm_m2": 20.3, "lowest_plasma_frequency_eV": 2.23, "highest_plasma_frequency_eV": 2.64, "resistivity_times_mean_free_path_along_best_axis_1e-16_ohm_m2": 18.2, "resistivity_times_mean_free_path_along_worst_axis_1e-16_ohm_m2": 23.8, "spin_polarisation_of_current_percent": 0}, "structure": {"cell": {"a": 12.778, "b": 6.72, "c": 6.643}, "sites": [["Ti", "4a", 0, 0, 0], ["Ti", "16g", 0.1326, 0.1684, 0.3305], ["Ge", "8d", 0.2072, 0, 0], ["Si", "8f", 0, 0.1279, 0.6271]], "relaxed_in": "r²SCAN", "starting_structure": "a calculated one from the Alexandria database"}, "ground_state": {"method": "r²SCAN", "program": "dft", "energy_above_hull_meV_per_atom": 25, "magnetic_order": "ferromagnetic", "kind_of_order_is_decided_in_this_method": false}, "notes_on_the_results": {"notes": ["The plasma frequency is 2.64 eV along b, 2.54 along c and 2.23 along a, with a root mean square of 2.48.", "The resistivity times λ is 18.2 × 10⁻¹⁶ Ω m² along b, 19.6 along c and 23.8 along a, with a harmonic mean of 20.3.", "The mean plasma frequency is 1.75 eV for the majority spin and 1.75 eV for the minority spin, which add in squares. In these sums the two spins have 0.31 and 0.37 states per eV and atom, with root-mean-square velocities of 2.46 and 2.23 × 10⁵ m/s. With one relaxation time, the current's spin polarisation is 0%.", "The remaining notes are on the crystal's structure and ground state.", "The magnetic order is undecided, since the lowest states are too close to rank with confidence. DFT often gives a metal weak moments that the real one lacks, so this one's may not be real."]}, "run_times": {"this_property": ["r²SCAN single point with band energies, 5 runs (18 atoms, 320 k-points, spin-polarised): from 41 s (bands at 58 k-points) to 1.9 min (bands at 320 k-points) on 16 vCPUs (AMD EPYC), summing to 6.2 min.", "BoltzTraP2, band interpolation and Boltzmann transport, 3 runs (18 atoms): from 4 s (19 bands, 323 irreducible k-points) to 5 s (19 bands, 137 irreducible k-points) on 4 vCPUs (AMD EPYC), summing to 14 s.", "Together these used 1.7 vCPU-hours."]}}